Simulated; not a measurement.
{"formula": "KCaMnBr5", "space_group": "C2/c", "property": "effective masses", "method": {"name": "r²SCAN+U+rVV10 without spin–orbit coupling or phonons, as the bare bands' conductivity masses, averaged over each edge's carriers at 300 K", "program": "The DFT code and BoltzTraP2 26.3.1"}, "notes": ["A carrier's mass is the harmonic mean over directions.", "The distance to the next band is the least at one k-point, among the states within 0.1 eV of the edge.", "The moments are held in their order, which a real crystal may have lost at 300 K. Another order, even of nearly the same energy, can halve or double a heavy mass.", "Values are capped at 50 mₑ. A heavier mass is only rough, and the interpolation's noise can make it far too light.", "These masses can depend strongly on the U, and with the same U two codes differed by a quarter in one of our tests. Real carriers in such a crystal may hop as small polarons, which are left out.", "The remaining notes are on the crystal's structure and ground state.", "In our tests on five chlorides and bromides, the gap in r²SCAN with a U was up to 1.5 eV too narrow.", "r²SCAN+U+rVV10 can choose the wrong magnetic order, or give one to a crystal that really has none."], "caution": "Some of these results are doubtful; see the notes after them.", "values": {"electron_mass_mₑ": 2.6, "electron_masses_by_direction_mₑ": {"at 4° from the normal to the ab plane": 2.2, "at 4° from a": 2.8, "along b": 3.0}, "electron_density_of_states_mass_mₑ": 1.3, "effective_density_of_conduction_states_at_300_K_per_cm3": 3.7e+19, "distance_to_the_next_conduction_band_of_its_spin_eV": 0.02, "hole_mass_mₑ": 4.0, "hole_masses_by_direction_mₑ": {"at 11° from [101]": 1.8, "at 6° from [10−1]": 5.9, "along b": "over 50"}, "hole_density_of_states_mass_mₑ": 3.6, "effective_density_of_valence_states_at_300_K_per_cm3": 1.7e+20, "distance_to_the_next_valence_band_of_its_spin_eV": 0.0}, "structure": {"cell": {"a": 9.266, "b": 12.472, "c": 10.126, "beta": 112.34}, "sites": [["K", "4e", 0, 0.3511, 0.25], ["Ca", "4a", 0, 0, 0], ["Mn", "4e", 0, 0.6824, 0.25], ["Br", "4e", 0, 0.093, 0.25], ["Br", "8f", 0.1307, 0.2066, 0.6217], ["Br", "8f", 0.1779, 0.4352, 0.9487]], "relaxed_in": "r²SCAN+U+rVV10 (U = 1.7 eV on Mn)", "starting_structure": "a calculated one from the Alexandria database"}, "ground_state": {"method": "r²SCAN+U+rVV10", "program": "dft", "energy_above_hull_meV_per_atom": 56, "magnetic_order": "antiferromagnetic", "kind_of_order_is_decided_in_this_method": false}, "notes_on_the_results": {"notes": ["Holes: 1.77 mₑ at 11° from [101], 5.93 at 6° from [10−1] and 52 along b, with a harmonic mean of 3.99. Their density-of-states mass, with all bands and valleys, is 3.57 mₑ. At the edge's own wavevector, the next band of its spin lies 0.13 eV lower. Among the states within 0.1 eV of the edge, that vertical distance falls to zero.", "The magnetic cell is twice as large as the crystal's primitive cell. That folds the bands, so the next band can be the same one, brought from another wavevector.", "The remaining notes are on the crystal's structure and ground state.", "The magnetic order is undecided, since the lowest states are too close to rank with confidence.", "The gap depends on the order: in r²SCAN+U+rVV10 and on the same k-points, another state, with a net moment of 5.0 μB per formula unit, has a gap that is 0.25 eV narrower."], "on_the_method": {"known_error": "We have no test on magnets or on bands as narrow as its holes', whose masses depend strongly on the functional and the U, and whose real carriers often hop as small polarons."}}, "run_times": {"this_property": ["r²SCAN+U+rVV10 single point with band energies, 8 runs (32 atoms, 48 k-points, spin-polarised): from 43 s (bands at 20 k-points) to 6.1 min (bands at 134 k-points) on 16 vCPUs, summing to 30 min.", "BoltzTraP2, band interpolation and Boltzmann transport (32 atoms, 42 bands, 327 irreducible k-points): 15 s on 4 vCPUs (AMD EPYC).", "Together these used 8.1 vCPU-hours."]}}